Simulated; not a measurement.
{"formula": "Cs2ThBrCl5", "space_group": "I4mm", "property": "Bader charges", "method": {"name": "r²SCAN+rVV10, with Bader's analysis of the density", "program": "our DFT code", "known_error": "In our tests on over 100 crystals, our DFT code's and VASP's mean charges of an element differed by 0.01 e in the median, and by about 0.3 e at most, in perchlorates, where our DFT code's match a calculation with all the electrons."}, "notes": ["A Bader charge is not an oxidation state: in a salt it's usually smaller, and in an alloy it also counts how the atoms share the space.", "Our own script averages the atoms' charges, and gives any maximum of the density on a bond between two like atoms of a non-metal or metalloid to those atoms.", "The values leave out spin–orbit coupling.", "The remaining notes are on the crystal's structure and ground state.", "The gap of a halide in r²SCAN+rVV10 is typically 25 to 35% too narrow, by our tests.", "With spin–orbit coupling a gap in r²SCAN+rVV10 is usually too narrow, so it needn't be nearer the real one than the gap without."], "caution": "The crystal's structure or ground state is in some doubt; see the notes after the results.", "structure": {"cell": {"a": 7.571, "c": 10.73}, "sites": [["Cs", "4b", 0, 0.5, 0], ["Th", "2a", 0, 0, 0.2489], ["Br", "2a", 0, 0, 0.5137], ["Cl", "2a", 0, 0, -0.0006], ["Cl", "8c", 0.2499, 0.2499, 0.2521]], "relaxed_in": "r²SCAN+rVV10", "starting_structure": "a calculated one from the Alexandria database"}, "values": {"mean_charges_e": {"Cs": 0.88, "Th": 2.55, "Br": -0.69, "Cl": -0.73}, "mean_basin_volumes_Å3": {"Cs": 38.7, "Th": 19.8, "Br": 38.5, "Cl": 34.3}}, "ground_state": {"method": "r²SCAN+rVV10", "program": "our DFT code", "energy_above_hull_meV_per_atom": 29, "magnetic_order": "none"}, "notes_on_the_results": {"notes": ["The remaining notes are on the crystal's structure and ground state.", "Another structure of this formula, one from our own calculations in space group Ama2, lies 26 meV per atom below the crystal."]}, "run_times": {"this_property": ["Our DFT code, r²SCAN+rVV10 single point with Bader charges (9 atoms, 5×5×5 k-mesh): 15 s on 4 vCPUs (AMD EPYC)."]}}